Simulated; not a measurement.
{"formula": "NaCuAlF6", "space_group": "C2/c", "property": "orbital make-up of the electronic states", "method": {"name": "r²SCAN+U (U = 3 eV on Cu), with Löwdin's projections of the states", "program": "our DFT code", "known_error": "In our tests on eleven compounds of Cr to Ni, VASP's U, which acts on other orbitals than our DFT code's, gave the d states 1 to 9 points more of the valence edge, in one made the lowest empty state another band's, and moved the d states' centre up by up to 0.4 eV and the anion's p down by up to 0.6 in the five where those were compared, while another choice of orbitals often changes a share by 10 to 60% of itself."}, "notes": ["Our DFT code projects the states on free atoms' orbitals, made orthogonal by Löwdin's method, and our own script averages over energy, so counts and shares are approximate.", "A shell's centre is the mean energy of the middle 80% of its filled states, over all its element's atoms, and its marks are the means around their 10% and 90% points. Its count includes its share of the bonds, so a formally empty shell has one too.", "What a shell has below the lowest energy that is counted, as in the 2s bands of N, O and F, is left out, so its count can be short.", "Energies are from the valence-band top, and states are counted down to −12 eV. A shell may have gaps between its marks, so its centre is a mean and needn't be a level. Weight in a distant band can pull a mark far out, and the centre too.", "The U lowers the filled states of the shell that it acts on and raises the empty ones, so these figures depend on its size.", "The shares of the highest filled and the lowest empty state are means over any states that are degenerate with them. Those within 0.3 eV can differ, since a flatter band nearby can outweigh that state.", "The rest of the states lies in shells that aren't named, such as most elements' outer s, or in no orbital, as between the atoms. Most metals' empty p shells aren't projected on, so their neighbours' counts and shares take in part of that weight.", "The remaining notes are on the crystal's structure and ground state.", "In our tests on five chlorides and bromides, the gap in r²SCAN with a U was up to 1.5 eV too narrow. We have tested no fluoride, whose gap may be several eV too narrow.", "r²SCAN+U can choose the wrong magnetic order, or give one to a crystal that really has none.", "With a U, an order of the d orbitals can distort a crystal far more than it really does."], "caution": "The crystal's structure or ground state is in some doubt; see the notes after the results.", "values": {"filled_shells": {"Cu 3d": {"electrons_per_atom": 9.1, "centre_eV": -2.98, "lower_mark_eV": -5.4, "upper_mark_eV": -0.8}, "Al 3p": {"electrons_per_atom": 0.5, "centre_eV": -4.36, "lower_mark_eV": -5.2, "upper_mark_eV": -2.5}, "F 2p": {"electrons_per_atom": 5.7, "centre_eV": -3.13, "lower_mark_eV": -5.1, "upper_mark_eV": -1.6}}, "shares_within_0.3_eV_of_the_valence_band_top_percent": {"Cu 3d": 54, "F 2p": 44, "the rest": 2}, "shares_within_0.3_eV_of_the_conduction_band_bottom_percent": {"Cu 3d": 81, "F 2p": 16, "the rest": 3}, "shares_of_the_highest_filled_state_percent": {"Cu 3d": 53, "F 2p": 46, "the rest": 1}, "shares_of_the_lowest_empty_state_percent": {"Cu 3d": 81, "F 2p": 15, "Al 3p": 1, "the rest": 3}, "other_spins_edge_below_the_valence_band_top_eV": 0.53, "other_spins_edge_above_the_conduction_band_bottom_eV": 3.25, "top_and_bottom_have_opposite_spins": false}, "structure": {"cell": {"a": 5.007, "b": 8.962, "c": 9.587, "beta": 90.88}, "sites": [["Na", "4a", 0, 0, 0], ["Cu", "4e", 0, 0.3311, 0.25], ["Al", "4e", 0, 0.6634, 0.25], ["F", "8f", 0.1428, 0.4807, 0.6449], ["F", "8f", 0.1706, 0.1888, 0.649], ["F", "8f", 0.2103, 0.1746, 0.1378]], "relaxed_in": "r²SCAN+U (U = 3 eV on Cu)", "starting_structure": "a calculated one from the Alexandria database"}, "ground_state": {"method": "r²SCAN+U", "program": "our DFT code", "energy_above_hull_meV_per_atom": 17, "magnetic_order": "ferromagnetic", "kind_of_order_is_decided_in_this_method": false}, "notes_on_the_results": {"notes": ["The remaining notes are on the crystal's structure and ground state.", "The crystal's relaxation began in space group P-31c with 18 atoms in the primitive cell, and didn't keep that symmetry.", "The magnetic order is undecided, since the lowest states are too close to rank with confidence.", "The electrons with a U may settle in several states, and this is the lowest that a search found in this cell."]}, "run_times": {"this_property": ["Our DFT code, r²SCAN+U single point with density of states (18 atoms, 108 k-points, 1,014-point k-mesh for the density of states, spin-polarised): 75 s on 16 vCPUs (Intel Xeon)."]}}